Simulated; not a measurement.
{"formula": "HoNiSb", "space_group": "F-43m", "property": "relaxed structure and ground state", "method": {"name": "rev-vdW-DF2", "program": "VASP 6.6.1", "in_general": "The crystal is relaxed with density functional theory in VASP, a plane-wave PAW code, using rev-vdW-DF2, a nonlocal van der Waals functional, with spin. DFT starts from a learned potential's guess (PET-MAD or PET-OMat) where that lies near the starting structure, and from the starting structure too where the guess goes far. A few collinear magnetic orders are tried wherever a moment survives, and the relaxation keeps the starting symmetry unless such an order lowers it. All this is at 0 K, for perfectly ordered crystals, without zero-point energy, spin–orbit coupling or a Hubbard U. VASP gives the energies, forces and stresses, and our own optimiser moves the atoms and the cell, with the stress corrected for the finite cutoff.", "caveats": ["Holding 4f in the core can leave false steps in formation energy against La and Lu, which keep it in the valence. We haven't measured them in rev-vdW-DF2. A frozen 4f shell overstates the lanthanides' contraction. In our r²SCAN tests against measured cells, insulators' volumes were typically 2% too large with Pr or Nd and 1 to 2% too small with Dy to Tm, against 0.5% too large with Y, La or Lu.", "Our PAW files hold the 4f electrons of Ho in the core, as those of a trivalent ion, so its 4f moments and levels are left out unless a method treats that shell by name."]}, "notes": ["Ho is calculated as trivalent, with its 4f electrons held in the core, so their moment and levels are left out.", "Holding 4f in the core can leave false steps in formation energy against La and Lu, which keep it in the valence. We haven't measured them in rev-vdW-DF2. A frozen 4f shell overstates the lanthanides' contraction. In our r²SCAN tests against measured cells, insulators' volumes were typically 2% too large with Pr or Nd and 1 to 2% too small with Dy to Tm, against 0.5% too large with Y, La or Lu."], "structure": {"cell": {"a": 6.289}, "sites": [["Ho", "4a", 0, 0, 0], ["Ni", "4c", 0.25, 0.25, 0.25], ["Sb", "4b", 0.5, 0.5, 0.5]], "relaxed_in": "rev-vdW-DF2", "starting_structure": "a measured one from the Crystallography Open Database", "before_relaxation": {"space_group": "F-43m", "cell": {"a": 6.29}, "sites": [["Ho", "4a", 0, 0, 0], ["Ni", "4c", 0.25, 0.25, 0.25], ["Sb", "4b", 0.5, 0.5, 0.5]]}}, "values": {"volume_Å3_per_atom": 20.73, "density_g_per_cm3": 9.22, "formation_energy_eV_per_atom": -0.93, "band_gap_eV": 0.27, "least_direct_gap_eV": 1.19, "magnetic_order_without_4f_moments": "none"}, "measured": ["Measured at an unlisted temperature: a = 6.290 Å (Proc. Rare Earth Res. Conf., 11th 2, 642, 1974; COD 1537832). The relaxed volume is 0.1% smaller."], "notes_on_the_results": {"notes": ["Relaxed HoNiSb: space group F-43m, 3 atoms in the primitive cell, 20.73 Å³ per atom, 9.22 g/cm³", "Neighbours: Ho has 4 Ni at 2.72 Å and 6 Sb at 3.14 Å. Ni has 4 Sb at 2.72 Å and 4 Ho at 2.72 Å. Sb has 4 Ni at 2.72 Å and 6 Ho at 3.14 Å.", "Formation energy: −0.930 eV per atom, from hcp Ho (space group P6_3/mmc), ferromagnetic fcc Ni (space group Fm-3m) and rhombohedral Sb (space group R-3m).", "Magnetism: no moments survive from a start with parallel spins. Ho's 4f moment is left out, since its 4f electrons are held in the core.", "Band gap (rev-vdW-DF2): 0.27 eV, indirect, from Γ to X. The least direct gap is 1.19 eV, at a point near k = (0.17, 0.06, 0). Here k is in the reciprocal axes of the conventional cell."]}, "run_times": {"this_calculation": ["The learned potential PET-OMat, first guess at the structure, which DFT may not use (3 atoms): 7 s on 4 vCPUs (Intel Xeon).", "VASP, rev-vdW-DF2 single point, 5 runs (3 atoms): from 13 s (5×5×5 k-mesh, light settings) to 37 s (8×8×8 k-mesh) on 16 vCPUs, summing to 2.0 min.", "The learned potential PET-OMat, finite-difference Hessian to precondition DFT's relaxation (3 atoms): 9 s on 4 vCPUs (AMD EPYC).", "VASP, rev-vdW-DF2 relaxation (3 atoms, 6×6×6 k-mesh, 3 steps): 56 s on 16 vCPUs (AMD EPYC).", "VASP, rev-vdW-DF2 single point with band energies (3 atoms, 7×7×7 k-mesh, bands at 99 k-points): 68 s on 16 vCPUs (AMD EPYC).", "Together these used 67 vCPU-minutes."]}}